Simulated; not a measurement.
{"formula": "Ca4Cu4Si3", "space_group": "Cmcm", "property": "electric field gradients and quadrupole couplings", "method": {"name": "r²SCAN", "program": "dft", "known_error": "In our tests on 74 crystals, 83 quadrupole couplings of various elements lay typically 10% from the measured ones, and within 25% four times in five, though small ones can be far off."}, "notes": ["The gradients are for atoms at rest. Vzz is the tensor's principal value of largest size. A coupling is the size of eQVzz/h, for the isotope's tabulated quadrupole moment Q (Stone, IAEA, INDC(NDS)-0833, 2021). A site's number counts its element's sites in the structure's order."], "caution": "Some of these results are doubtful; see the notes after them.", "structure": {"cell": {"a": 4.216, "b": 10.304, "c": 19.915}, "sites": [["Ca", "4a", 0, 0, 0], ["Ca", "4c", 0, 0.2698, 0.25], ["Ca", "8f", 0, 0.4434, 0.6524], ["Cu", "8f", 0, 0.1518, 0.643], ["Cu", "8f", 0, 0.269, 0.5323], ["Si", "4c", 0, 0.9655, 0.25], ["Si", "8f", 0, 0.2825, 0.0887]], "relaxed_in": "r²SCAN", "starting_structure": "a guess, made by putting other elements into another crystal's structure, and relaxing or resizing it with learned potentials"}, "values": {"sites": {"Ca1": {"Vzz_1e21_V_per_m2": -2.55, "asymmetry": 0.15, "isotope": "43Ca", "quadrupole_coupling_size_MHz": 2.52, "highest_NQR_line_MHz": 0.539}, "Ca2": {"Vzz_1e21_V_per_m2": -0.01}, "Ca3": {"Vzz_1e21_V_per_m2": 2.07, "asymmetry": 0.98, "isotope": "43Ca", "quadrupole_coupling_size_MHz": 2.04, "highest_NQR_line_MHz": 0.393}, "Cu1": {"Vzz_1e21_V_per_m2": 7.77, "asymmetry": 0.23, "Vzz_axis": "at 85° to its shortest bond (to Si)", "isotope": "63Cu", "quadrupole_coupling_size_MHz": 41.4, "highest_NQR_line_MHz": 20.9}, "Cu2": {"Vzz_1e21_V_per_m2": 7.55, "asymmetry": 0.03, "Vzz_axis": "at 82° to its shortest bond (to Si)", "isotope": "63Cu", "quadrupole_coupling_size_MHz": 40.2, "highest_NQR_line_MHz": 20.1}, "Si1": {"Vzz_1e21_V_per_m2": -2.81, "asymmetry": 0.02}, "Si2": {"Vzz_1e21_V_per_m2": 1.95, "asymmetry": 0.58}}}, "ground_state": {"method": "r²SCAN", "program": "dft", "energy_above_hull_meV_per_atom": 4, "magnetic_order": "none"}, "notes_on_the_results": {"notes": ["By Löwdin's projections, Cu1's d orbitals hold 9.73 electrons, and dxy + dx²−y² − (dxz + dyz)/2 − dz² is −0.03, with z along the axis of Vzz; Cu2's d orbitals hold 9.74 electrons, and dxy + dx²−y² − (dxz + dyz)/2 − dz² is −0.05, with z along the axis of Vzz. These counts move charge from anions to cations, so they compare only between sites with like neighbours, and to about 0.03 electron. A positive imbalance makes Vzz more positive, but uneven p orbitals, which aren't counted, often outweigh it.", "At Ca1, Ca2, Ca3, Si1 and Si2, a coarser mesh of k-points may change the gradient by up to a quarter, or by 0.04 × 10²¹ V/m² where it is small.", "At Ca2 the asymmetry comes out as 0.96, and 43Ca's coupling and highest NQR line as 0.014 and 0.003 MHz. Only Vzz is given as a value, and it shows only that the gradient is near zero, since in a metal so small a one may be mostly the k-mesh's noise.", "Where the asymmetry is near 1, Vzz's sign and axis say little."]}, "run_times": {"this_property": ["r²SCAN single point with electric field gradients, 2 runs (22 atoms): 17 s (216 k-points) and 39 s (576 k-points) on 16 vCPUs (AMD EPYC).", "r²SCAN single point (22 atoms, 216 k-points): 28 s on 16 vCPUs (AMD EPYC).", "Together these used 22 vCPU-minutes."]}}